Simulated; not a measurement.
{"formula": "Ag2ZnSiS4", "space_group": "Pmn2_1", "property": "point defect", "of": {"defect": "Al on Zn's site"}, "method": {"name": "r²SCAN supercell at one k-point, searched from several starting structures in PBEsol, corrected for its size, and set against HSE06's band edges", "program": "VASP 6.6.1, with our DFT code for the band edges and the permittivity, and pydefect 0.10.1 for the correction"}, "notes": ["Charges from +1 to −1 were calculated, in a supercell of 48 atoms whose images lie 9.5 Å apart. There, at one mean-value k-point, away from Γ, VASP relaxed twelve defect structures with PBEsol, and then, with r²SCAN, the best at each charge that the defect held. A relaxation stops, often at its first step in the second functional, once it is predicted to gain under 4 meV more in the first or 8 meV in the second, and that gain is counted. One that runs out of steps may have up to 50 meV left. The size correction (after Kumagai and Oba) uses a static permittivity of 7.9 to 8.8 by axis.", "The remaining notes are on the crystal's structure and ground state.", "r²SCAN puts Cu's and Ag's filled d levels too high, so such a compound's gap is typically 0.6 to 1.1 eV too narrow, and can close."], "caution": "Some of these results are doubtful; see the notes after them.", "values": {"host_band_gap_eV": 2.54, "stable_charges": [1, -1], "further_charges_may_be_stable": true, "transition_levels": [{"charges": "+1/-1", "above_valence_band_eV": 2.44, "below_conduction_band_eV": 0.1}], "formation_energy_with_fermi_level_at_valence_band_top_eV": {"+1": -0.43, "-1": 4.45}, "formation_energy_with_fermi_level_in_mid_gap_eV": 0.84, "growth_for_these_energies": {"favours_the_defect": "most", "chemical_potentials_from_elements_at_0_K_eV": {"Al": -2.52, "Zn": -1.4}, "in_equilibrium_with": ["elemental Ag", "solid SiS₂ from the Materials Project", "solid AgAlS₂ from the Materials Project"]}}, "structure": {"cell": {"a": 7.321, "b": 7.045, "c": 6.444}, "sites": [["Ag", "4b", 0.2395, 0.1662, 0], ["Zn", "2a", 0, 0.3614, 0.4809], ["Si", "2a", 0, 0.6637, 0.9849], ["S", "2a", 0, 0.3909, 0.8452], ["S", "2a", 0, 0.6522, 0.3152], ["S", "4b", 0.2387, 0.8196, 0.8904]], "relaxed_in": "r²SCAN", "starting_structure": "a calculated one from the Open Quantum Materials Database"}, "ground_state": {"method": "r²SCAN", "program": "our DFT code", "energy_above_hull_meV_per_atom": 14, "magnetic_order": "none"}, "notes_on_the_results": {"notes": ["Aligned by the mean electrostatic potential, HSE06's valence-band top lies 0.50 eV below r²SCAN's, and its conduction-band bottom 0.20 eV above r²SCAN's, whose gap is 1.84 eV with the supercell's settings. Unless it is said below, a deep level stays put while those edges move, so its depth changes by that edge's shift.", "The level (+1/−1) takes more than one electron at once, but there the charge 0 lies 0.06 eV higher by a hydrogen-like estimate, so near that a negative U isn't shown.", "At a charge of +1, it has 4 S at 2.25 to 2.30 Å, where Zn had 4 S at 2.31 to 2.37 Å. At a charge of −1, it has 3 S at 2.30 to 2.40 Å and 2 Ag at 2.56 Å, where Zn had 4 S at 2.31 to 2.37 Å (of which 1 S is now 3.54 Å away), and lies 1.3 Å off the site.", "With the Fermi level less than 0.43 eV above the valence-band top its energy is below zero, so it would form until it had pushed the Fermi level back.", "The level (+1/−1) lies so near the conduction-band bottom that the charge −1 may not be stable. Only the nearest neighbours are listed, so longer bonds may be left out. HSE06 often makes so wide a gap too narrow, by a few tenths of an eV or, in the widest, by over 2 eV, so levels may lie further from one edge or both than is given, and one just inside the true gap may be missed. The edges' error also passes into the formation energies of charged states, and of those with a shallow or localised carrier.", "The remaining notes are on the crystal's structure and ground state.", "The crystal lies 14 meV per atom above another structure of this formula, one from the Materials Project in space group Pc."], "on_the_method": {"known_error": "Twenty donors' levels were 0.15 eV from measured ones on average, but the seven deeper than 0.1 eV were 0.4 off and the worst 1.4; formation energies were 0.5 eV off for Schottky and Frenkel pairs, nearly all in halides, and a like calculation of neutral oxygen vacancies was 0.8 eV off."}}, "run_times": {"this_property": ["Our DFT code, r²SCAN single point (16 atoms, 36 k-points): 12 s on 4 vCPUs (AMD EPYC).", "Our DFT code, HSE06 single point (16 atoms, 36 k-points): 84 s on 16 vCPUs (AMD EPYC).", "Our DFT code, r²SCAN single point with band energies (16 atoms, 54 k-points, bands at 4 k-points): 16 s on 4 vCPUs (AMD EPYC).", "Our DFT code, r²SCAN DFPT Γ-point phonons, permittivity and Born charges with their ground state (16 atoms, 48 k-points, 150-point k-mesh for the density and further k-points of its own for the field's response): 2.2 min on 16 vCPUs (AMD EPYC).", "pydefect, finite-size charge corrections, 14 runs: 1 to 3 s each on 4 vCPUs (AMD EPYC), summing to 29 s.", "Its runs, timed or not, include those on the perfect crystal, and any on an element, but not those behind its hull of competing phases."]}}